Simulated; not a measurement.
{"formula": "BaCuAuP", "space_group": "P4/nmm", "property": "plasma frequency and Fermi velocity", "method": {"name": "r²SCAN", "program": "The DFT code and BoltzTraP2 26.3.1", "known_error": "In our tests on 28 metals, its plasma frequencies missed the measured ones by 13% in the median and were mostly too high, most of all in the magnets Fe and FeSn, at 1.7 and 2.6 times the measured."}, "notes": ["BoltzTraP2 interpolated the bands from 1836 irreducible k-points. The sums over the Fermi surface are at 300 K, without spin–orbit coupling. The plasma frequency is Drude's, unscreened. All electrons are taken to have one mean free path λ, which isn't calculated. Correlations that make electrons heavier are left out."], "structure": {"origin_choice": 2, "cell": {"a": 3.961, "c": 11.404}, "sites": [["Ba", "2c", 0.25, 0.25, 0.2521], ["Cu", "2a", 0.75, 0.25, 0], ["Au", "2b", 0.75, 0.25, 0.5], ["P", "2c", 0.25, 0.25, 0.8863]], "relaxed_in": "r²SCAN", "starting_structure": "a calculated one from the Alexandria database"}, "values": {"plasma_frequency_eV": 4.14, "rms_fermi_velocity_1e5_m_per_s": 5.81, "resistivity_times_mean_free_path_1e-16_ohm_m2": 20.3, "lowest_plasma_frequency_eV": 0.87, "highest_plasma_frequency_eV": 5.03, "resistivity_times_mean_free_path_along_best_axis_1e-16_ohm_m2": 13.9, "resistivity_times_mean_free_path_along_worst_axis_1e-16_ohm_m2": 281}, "ground_state": {"method": "r²SCAN", "program": "dft", "energy_above_hull_meV_per_atom": 96, "magnetic_order": "none"}, "notes_on_the_results": {"notes": ["The plasma frequency is 5.03 eV in the ab plane and 0.87 along c, with a root mean square of 4.14. On their own k-mesh, these sums have 0.43 states per eV and atom at the Fermi level.", "The resistivity times λ is 13.9 × 10⁻¹⁶ Ω m² in the ab plane and 281 along c, with a harmonic mean of 20.3."]}, "run_times": {"this_property": ["r²SCAN single point with band energies, 2 runs (8 atoms, 256 k-points): 21 s (bands at 56 k-points) and 22 s (bands at 126 k-points) on 4 vCPUs (Intel Xeon).", "r²SCAN single point with band energies, 8 runs (8 atoms, 256 k-points): from 8 s (bands at 300 k-points) to 26 s (bands at 918 k-points) on 16 vCPUs, summing to 2.2 min.", "BoltzTraP2, band interpolation and Boltzmann transport, 5 runs (8 atoms, 4 bands): from 6 s (56 irreducible k-points) to 26 s (1,836 irreducible k-points) on 4 vCPUs (AMD EPYC), summing to 55 s.", "Together these used 42 vCPU-minutes."]}}